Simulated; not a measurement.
{"formula": "LaTiO2N", "space_group": "I2_12_12_1", "property": "phonon spectrum", "method": {"name": "harmonic phonons by finite displacements in r²SCAN", "program": "Our DFT code for the forces and phonopy 4.13 for the interpolation, with our own scripts for the force constants and sums", "known_error": "In our tests of r²SCAN, 11 of 136 crystals with a measured structure had an imaginary mode, and in 7 crystals whose lowest mode was at 20i to 73i cm⁻¹, VASP's lay within 9 cm⁻¹ of it."}, "notes": ["The force constants are from frozen waves at 5 distinct wavevectors, on a superlattice that is at least 11 Å across.", "The LO–TO splitting is from Born charges and ε∞ found by perturbation theory in our DFT code with r²SCAN.", "The optical frequencies at Γ are without the shift of the longitudinal modes.", "The zone's boundary is listed only where a wave doubles the cell.", "The dispersion's lines are in the reciprocal axes of the conventional cell, and run from Γ up to the wave that doubles the primitive cell. A point with * is interpolated, which is least sure for the lowest branches, and can make a real mode imaginary. At ζ = 0 the longitudinal modes have their shift for that direction.", "A negative frequency is an imaginary one.", "Wavevectors q are in the reciprocal axes of the conventional cell.", "The remaining notes are on the crystal's structure and ground state.", "The gap in r²SCAN is typically 20 to 30% too narrow, by our tests."], "caution": "Some of these results are doubtful; see the notes after them.", "structure": {"cell": {"a": 5.614, "b": 5.629, "c": 7.778}, "sites": [["La", "4b", 0.25, 0.0072, 0], ["Ti", "4a", 0.7302, 0, 0.25], ["O", "4b", 0.25, 0.5727, 0], ["O", "4c", 0, 0.25, 0.2062], ["N", "4c", 0, 0.25, 0.7849]], "relaxed_in": "r²SCAN", "starting_structure": "a calculated one from the Materials Project"}, "values": {"has_imaginary_modes": true, "most_imaginary_frequency_cm-1": -68, "most_imaginary_at": "q = (0, 0, 1)", "highest_frequency_cm-1": 888, "optical_frequencies_at_gamma_cm-1": [-63, 67, 115, 119, 125, 136, 146, 147, 192, 229, 229, 257, 270, 286, 364, 392, 395, 402, 432, 445, 462, 468, 496, 535, 538, 580, 859], "highest_longitudinal_frequency_at_gamma_cm-1": 888, "frequencies_at_zone_boundary_cm-1": {"q = (0, 0, 1)": [-68, 66, 91, 97, 114, 116, 157, 163, 187, 192, 224, 234, 280, 283, 293, 312, 324, 340, 362, 378, 450, 455, 460, 464, 472, 552, 556, 571, 688, 855], "q = (0, 1/2, 1/2)": [67, 86, 96, 106, 107, 110, 138, 187, 193, 209, 229, 238, 290, 294, 319, 320, 331, 340, 354, 373, 401, 402, 464, 494, 521, 534, 544, 545, 822, 822], "q = (1/2, 0, 1/2)": [76, 84, 94, 104, 113, 117, 152, 161, 206, 219, 269, 280, 285, 299, 300, 313, 322, 328, 369, 376, 411, 421, 476, 482, 484, 529, 544, 574, 684, 879], "q = (1/2, 1/2, 0)": [81, 93, 100, 103, 103, 128, 167, 170, 179, 181, 193, 234, 271, 286, 293, 326, 328, 335, 367, 379, 419, 438, 464, 475, 498, 532, 540, 568, 797, 807]}, "dispersion_cm-1": {"(ζ, 0, 0)": {"ζ = 0": [-63, 0, 0, 0, 67, 115, 125, 129, 146, 147, 177, 192, 229, 241, 257, 286, 364, 392, 395, 402, 432, 433, 462, 468, 481, 507, 538, 580, 667, 888], "ζ = 1/2*": [55, 68, 97, 109, 123, 130, 158, 174, 199, 205, 210, 260, 269, 281, 312, 313, 318, 338, 342, 367, 425, 436, 463, 474, 480, 535, 537, 570, 673, 873], "ζ = 1": [-68, 66, 91, 97, 114, 116, 157, 163, 187, 192, 224, 234, 280, 283, 293, 312, 324, 340, 362, 378, 450, 455, 460, 464, 472, 552, 556, 571, 688, 855]}, "(0, ζ, 0)": {"ζ = 0": [0, 0, 0, 67, 108, 119, 125, 136, 146, 147, 179, 229, 229, 257, 270, 286, 362, 388, 395, 402, 427, 432, 445, 468, 496, 513, 535, 538, 798, 859], "ζ = 1/2*": [68, 81, 98, 102, 106, 119, 148, 177, 194, 198, 226, 239, 263, 269, 294, 310, 337, 337, 373, 385, 386, 414, 434, 494, 512, 528, 538, 550, 809, 827], "ζ = 1": [-68, 66, 91, 97, 114, 116, 157, 163, 187, 192, 224, 234, 280, 283, 293, 312, 324, 340, 362, 378, 450, 455, 460, 464, 472, 552, 556, 571, 688, 855]}, "(0, 0, ζ)": {"ζ = 0": [-63, 0, 0, 0, 67, 115, 119, 130, 136, 147, 184, 192, 229, 257, 270, 286, 364, 392, 395, 402, 412, 445, 462, 468, 496, 505, 535, 580, 677, 859], "ζ = 1/2*": [-53, 63, 92, 100, 115, 120, 142, 146, 153, 178, 215, 246, 251, 282, 284, 307, 314, 357, 369, 396, 439, 462, 471, 477, 503, 530, 536, 584, 694, 864], "ζ = 1": [-68, 66, 91, 97, 114, 116, 157, 163, 187, 192, 224, 234, 280, 283, 293, 312, 324, 340, 362, 378, 450, 455, 460, 464, 472, 552, 556, 571, 688, 855]}}, "density_of_states": {"bin_width_cm-1": 50, "percent_of_modes": [1, 9, 11, 9, 8, 10, 9, 9, 6, 8, 8, 4, 0, 1, 1, 1, 2, 2], "percent_imaginary": 0.3}, "mean_frequency_cm-1": null, "zero_point_energy_meV_per_atom": null, "vibrational_entropy_J_per_K_mol_atoms": null, "isochoric_heat_capacity_J_per_K_mol_atoms": null}, "ground_state": {"method": "r²SCAN", "program": "our DFT code", "energy_above_hull_meV_per_atom": 0, "magnetic_order": "none"}, "repeats": [{"of": "harmonic phonons", "report": ["Where the record gives no value, any figure that this repeat has for it isn't a value either.", "VASP repeated the harmonic phonons with r²SCAN, on our DFT code's structure, at all its wavevectors. The Born charges and ε∞ are our DFT code's.", "Stability of the harmonic phonons in r²SCAN: there are imaginary modes at 2 of the 5 wavevectors that were calculated. The lowest mode is 70i cm⁻¹ at the zone-boundary point q = (0, 0, 1). It has 39% of its kinetic energy on La, 34% on O and 24% on Ti. O moves furthest. So the crystal would distort at 0 K, unless zero-point motion prevents it. Heat can make such a structure stable, which harmonic phonons can't show. Here q is in the reciprocal axes of the conventional cell.", "At Γ the optical modes are at 69i, 66, 113, 118, 124, 135, 145, 147, 191, 228, 228, 256, 269, 286, 363, 391, 395, 401, 432, 445, 461, 468, 495, 534, 537, 578 and 857 cm⁻¹. That is without the field of a longitudinal wave, with which the highest is 887 cm⁻¹. No mode elsewhere is higher.", "On the zone's boundary, where a wave doubles the cell, the lowest mode at each point is 70i cm⁻¹ at q = (0, 0, 1), 67 cm⁻¹ at q = (0, 1/2, 1/2), 77 cm⁻¹ at q = (1/2, 0, 1/2) and 81 cm⁻¹ at q = (1/2, 1/2, 0).", "The following don't count as values, since they need every mode to be real. With every imaginary mode, which is 0.3% of all, taken as a real one of the same size, the sums over the zone give a mean frequency of 327 cm⁻¹, a zero-point energy of 60.9 meV per atom, and at 298 K an entropy of 21.6 and a heat capacity of 19.8 J/(K·mol of atoms). The lowest gap in the spectrum runs from 582 to 667 cm⁻¹.", "For this check both codes moved the atoms by about 0.025 Å, and not the first run's 0.003, so our test by energy that the electrons kept their state is looser. VASP's energy at rest isn't tested, since the codes' energies can't be compared.", "VASP repeated the forces on our DFT code's structure. VASP finds a mode of 70i cm⁻¹ at the zone-boundary point q = (0, 0, 1), so it gives no value that needs every mode to be real."], "run_times": {"this_calculation": ["Our DFT code, r²SCAN single point, 18 runs (10 atoms, 6×6×6 k-mesh): 26 to 34 s each on 4 vCPUs (AMD EPYC), summing to 9.4 min.", "Our DFT code, r²SCAN single point, 55 runs (20 atoms, 108 k-points): 14 to 23 s each on 16 vCPUs (AMD EPYC), summing to 16 min.", "phonopy, phonon spectrum and thermal properties from given force constants (10 atoms): 5 s on 4 vCPUs (AMD EPYC)."]}}], "notes_on_the_results": {"notes": ["There are imaginary modes at 2 of the 5 wavevectors that were calculated. The lowest calculated mode is 68i cm⁻¹ at the zone-boundary point q = (0, 0, 1). It has 42% of its kinetic energy on La, 34% on O and 21% on Ti. O moves furthest. So the crystal would distort at 0 K, unless zero-point motion prevents it. Heat can make such a structure stable, which harmonic phonons can't show.", "The sums over the modes don't count as values, since they need every mode to be real. With every imaginary mode, which is 0.3% of all, taken as a real one of the same size, the sums over the zone give a mean frequency of 328 cm⁻¹, a zero-point energy of 61.0 meV per atom, and at 298 K an entropy of 21.6 and a heat capacity of 19.8 J/(K·mol of atoms). The lowest gap in the spectrum runs from 584 to 667 cm⁻¹."]}, "run_times": {"this_property": ["Our DFT code, r²SCAN single point, 19 runs (10 atoms, 6×6×6 k-mesh): 23 to 35 s each on 4 vCPUs (AMD EPYC), summing to 10 min.", "Our DFT code, r²SCAN single point, 55 runs (20 atoms, 108 k-points): 13 to 22 s each on 16 vCPUs (AMD EPYC), summing to 15 min.", "Our DFT code, r²SCAN DFPT permittivity and Born charges with their ground state (10 atoms, 5×5×5 k-mesh, further k-points of its own for the field's response): 19 s on 16 vCPUs (AMD EPYC).", "phonopy, phonon spectrum and thermal properties from given force constants (10 atoms): 7 s on 4 vCPUs (AMD EPYC).", "phonopy, phonon density of states from given force constants (10 atoms): 4 s on 4 vCPUs (AMD EPYC).", "phonopy, phonon dispersion from given force constants (10 atoms): 2 s on 4 vCPUs (AMD EPYC).", "Together these used 4.9 vCPU-hours."]}}